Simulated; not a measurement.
{"formula": "GdMgAg", "space_group": "P-62m", "property": "altermagnetism and spin splitting", "method": {"name": "r²SCAN", "program": "dft", "known_error": "Its classing of a given order agreed with a second analysis for all 137 antiferromagnets in our tests, so it is as sure as the calculated order and structure."}, "notes": ["The remaining notes are on the crystal's structure and ground state.", "r²SCAN can choose the wrong magnetic order in a metal."], "caution": "The crystal's structure or ground state is in some doubt; see the notes after the results.", "values": {"is_altermagnet": false, "largest_spin_moment_within_a_sphere_μB": 7.33}, "structure": {"cell": {"a": 7.59, "c": 4.317}, "sites": [["Gd", "3f", 0.4153, 0, 0], ["Mg", "3g", 0.7588, 0, 0.5], ["Ag", "1a", 0, 0, 0], ["Ag", "2d", "1/3", "2/3", 0.5]], "relaxed_in": "r²SCAN", "starting_structure": "a calculated one from the Open Quantum Materials Database"}, "ground_state": {"method": "r²SCAN", "program": "dft", "energy_above_hull_meV_per_atom": 0, "magnetic_order": "antiferromagnetic", "kind_of_order_is_decided_in_this_method": false}, "notes_on_the_results": {"notes": ["In the calculated order, spins are opposed in 1/3 of the Gd–Gd pairs at 3.96 Å and in all at 4.32 Å. The real crystal's pattern can be another.", "It isn't an altermagnet, since a translation takes one spin's atoms to the other's, which makes the two spins' bands the same at every k-point. None of the orders that were searched is one.", "The remaining notes are on the crystal's structure and ground state.", "The magnetic order is undecided, since the lowest states are too close to rank with confidence.", "In its magnetic order, a distortion strains the crystal by up to 0.6% and shifts atoms by up to 0.02 Å, which is averaged out in the structure that is given."]}}